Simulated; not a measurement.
{"formula": "C22H25NO5S", "space_group": "P1", "property": "band gap", "method": {"name": "HSE06, without phonons or spin–orbit coupling, but for the values that name the coupling", "program": "dft", "known_error": "In our tests on crystals of molecules or rare-gas atoms, HSE06's gap was 2 to 4.6 eV narrower than our G₀W₀'s and 3.8 narrower than one measured band gap, though 0.3 above one edge of absorption."}, "notes": ["Coordinates of k are in the reciprocal axes of the conventional cell."], "structure": {"cell": {"a": 5.476, "b": 8.818, "c": 10.635, "alpha": 78.99, "beta": 78.48, "gamma": 89.16}, "sites": [["C", "1a", 0, 0, 0], ["C", "1a", 0.0217, 0.439, 0.3928], ["C", "1a", 0.0326, 0.5376, 0.2731], ["C", "1a", 0.0343, 0.0469, 0.2133], ["C", "1a", 0.1679, 0.8354, 0.4744], ["C", "1a", 0.2127, 0.9101, -0.0012], ["C", "1a", 0.2141, 0.6436, 0.6735], ["C", "1a", 0.243, 0.9549, 0.2116], ["C", "1a", 0.245, 0.8147, 0.6073], ["C", "1a", 0.334, 0.8877, 0.1034], ["C", "1a", 0.2925, 0.3628, 0.8923], ["C", "1a", 0.4196, 0.5395, 0.6178], ["C", "1a", 0.4204, 0.5193, 0.8333], ["C", "1a", 0.5216, 0.0265, 0.6095], ["C", "1a", 0.5729, 0.5735, 0.9202], ["C", "1a", 0.6491, 0.3179, 0.3685], ["C", "1a", 0.6622, 0.4145, 0.2476], ["C", "1a", 0.823, 0.2282, 0.574], ["C", "1a", 0.8301, 0.3288, 0.4423], ["C", "1a", 0.8535, 0.5255, 0.1995], ["C", "1a", 0.8723, 0.0238, 0.8859], ["C", "1a", 0.9144, 0.0682, 0.1082], ["H", "1a", 0.0288, 0.6039, 0.6681], ["H", "1a", 0.1653, 0.4474, 0.4482], ["H", "1a", 0.1095, 0.8799, 0.6651], ["H", "1a", 0.1811, 0.6241, 0.2376], ["H", "1a", 0.1865, 0.3259, 0.8264], ["H", "1a", 0.1648, 0.37, 0.9839], ["H", "1a", 0.2819, 0.8566, 0.9152], ["H", "1a", 0.3424, 0.4278, 0.6117], ["H", "1a", 0.4994, 0.8182, 0.1021], ["H", "1a", 0.4289, 0.2749, 0.9131], ["H", "1a", 0.4527, 0.5847, 1.0128], ["H", "1a", 0.5299, 0.5908, 0.5219], ["H", "1a", 0.4976, 0.2334, 0.4047], ["H", "1a", 0.5203, 0.4031, 0.1918], ["H", "1a", 0.6445, 0.822, 0.5638], ["H", "1a", 0.6622, 0.6848, 0.8719], ["H", "1a", 0.6872, 0.2681, 0.65], ["H", "1a", 0.7145, 0.0999, 0.8992], ["H", "1a", 0.717, 0.4905, 0.9392], ["H", "1a", 0.7516, 0.1402, 0.1101], ["H", "1a", 0.8017, 0.9139, 0.8722], ["H", "1a", 0.8645, 0.6018, 0.1054], ["H", "1a", 1.0065, 0.2261, 0.5988], ["H", "1a", 1.0035, 0.072, 0.7961], ["H", "1a", 0.9649, 0.1007, 0.2966], ["O", "1a", 0.2359, 0.6314, 0.8061], ["O", "1a", 0.3551, 0.1123, 0.6435], ["O", "1a", 0.5789, 0.5195, 0.7097], ["O", "1a", 0.7652, 0.0684, 0.5751], ["O", "1a", 0.967, 0.7903, 0.4634], ["N", "1a", 0.4895, 0.8768, 0.601], ["S", "1a", 0.4023, 0.9293, 0.343]], "relaxed_in": "r²SCAN+rVV10", "starting_structure": "a measured one from the Crystallography Open Database"}, "values": {"band_gap_eV": 4.7, "gap_type": "direct", "valence_top_at": "zone-boundary point k = (0.5, −0.5, 0)", "conduction_bottom_at": "zone-boundary point k = (0.5, −0.5, 0)", "least_direct_gap_eV": 4.7, "band_gap_with_spin_orbit_eV": 4.7}, "ground_state": {"method": "r²SCAN+rVV10", "program": "dft", "energy_above_hull_meV_per_atom": 178, "band_gap_eV": 3.82, "magnetic_order": "none"}, "notes_on_the_results": {"notes": ["Spin–orbit coupling doesn't change the gap in r²SCAN on this structure, and so is taken not to change HSE06's.", "The remaining notes are on the crystal's structure and ground state.", "Its volume ends 6% smaller than in the measured structure from which it began. The calculation leaves out thermal and zero-point expansion."]}, "run_times": {"this_property": ["HSE06 single point with band energies (54 atoms, 16 k-points, bands at 5 k-points): 41 s on 16 vCPUs (AMD EPYC).", "r²SCAN single point, 2 runs (54 atoms): 13 s (24 k-points) and 22 s (84 k-points) on 16 vCPUs.", "r²SCAN single point with band energies, 2 runs (54 atoms, 24 k-points): 17 s (bands at 32 k-points) and 30 s (bands at 110 k-points) on 16 vCPUs (AMD EPYC).", "r²SCAN+SOC single point with band energies (54 atoms, 24 k-points, with a search for the band edges over many further k-points): 94 s on 16 vCPUs (AMD EPYC).", "Together these used 58 vCPU-minutes.", "Of these, the runs added for a study of the band edges with spin–orbit coupling (methods run: r²SCAN, r²SCAN+SOC) used 47 vCPU-minutes.", "A calculation may also rest on runs that weren't added for it."]}}